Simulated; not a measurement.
{"material": "amorphous SiO₂/largely crystalline HfO₂ with an oxide layer of 75% Ag and 25% Be", "family": "dipole layers between amorphous silica and largely crystalline hafnia", "design": {"dopant": "Be", "codopant": "Ag", "share": 75}, "added_cations_1e14_per_cm2": {"Ag": 5.44, "Be": 1.81}, "method": "Learned potentials made this structure. NEP89 quenched the two films, and PET-MAD relaxed them, and then, with every mass set to 25 u, melted the middle of the stack at 5000 K, held it at 3200 K for 4.5 ps, cooled it to 1400 K in 9 ps and then to 100 K, and relaxed it. r²SCAN at 500 eV (PAW, Γ point, dipole correction) then relaxed it for up to 12 steps, towards 0.12 eV/Å. Atoms tagged 0 stayed where the potentials put them, and those tagged 2 moved as one body. The undoped stacks' and crystalline oxides' values were calculated beforehand in the DFT code, with the same PAW files. A threshold shift is the vacuum step of a blank, which is the same stack with a layer of HfO₂, less this stack's.", "check_against_measurements": "This method missed its check: for six elements, differences between mean shifts were 0.32 V off, where 0.25 was allowed and predicting no change gives 0.44. That supports a large change's direction, and not its size. The other quantities are unchecked. No measured shift was compared for Ag. No measured shift was compared for Be.", "limits": "There is no silicon channel, gate metal or fixed charge, and the layer was put at the interface by hand. The potentials have no explicit long-range electrostatics. PET-MAD's energies favour large dipoles more than r²SCAN's do, so it probably exaggerates differences between layers. The slab's free faces can set its gap. The melt's height is fixed by an assumed volume for each oxide, which the added thickness mostly repeats.", "note": "This is one small glass. Its step scatters from glass to glass by 0.6 to 1.2 V, depending on the layer, so only the mean of many is a prediction. A state's shares are as the DFT code divides it among the atoms, and another division would give other shares.", "zero_of_the_shifts": "The blank only adds HfO₂ to HfO₂, which should shift nothing, yet its vacuum step lies 0.26 ± 0.05 V from that of the stack with no layer, for an unknown cause. So the zero of these shifts is unsure by about that much, and those from the blank were mostly more negative than the measured ones.", "threshold_shift_of_all_cells_V": {"mean": -0.872, "standard_error": 0.078, "cells": 122, "mean_from_the_stack_with_no_layer": -0.612}, "r2SCAN": {"vacuum_step_hafnia_less_silica_eV": -0.123, "slab_gap_eV": 2.158, "highest_filled_state_shares": {"O": 0.5, "Si": 0.0, "Hf": 0.02, "Be": 0.01, "Ag": 0.47}, "lowest_empty_state_shares": {"O": 0.39, "Si": 0.04, "Hf": 0.0, "Be": 0.01, "Ag": 0.56}, "threshold_shift_V": -1.782, "largest_force_left_eV_per_angstrom": 0.232, "dopants": {"Ag": {"effective_coordination_number": 3.51, "oxygen_bond_angstrom": 2.361, "share_of_its_oxygens_on_Si": 0.62, "share_of_its_oxygens_on_Hf": 0.52}, "Be": {"effective_coordination_number": 2.97, "oxygen_bond_angstrom": 1.545, "share_of_its_oxygens_on_Si": 0.83, "share_of_its_oxygens_on_Hf": 0.17}}, "Si_O_Si_bridges": 41, "oxygens_on_one_Si": 14, "O_O_bonds": 0}, "structure_from_the_learned_potentials": {"cell_angstrom": [10.5, 10.5, 28.0], "elements": "O O O O O Si O Si O O O O Si O Si O Si O Si O O O O Si O Si Si Si O Si O O O Si O Si Si O Si Si O O Si O O Si O Si O O O O O O O Si Si O O O O Si O O O O O O Si O O Si O Hf O O O O Hf Hf O O Hf O O Hf O O Hf O Hf O O O O O Hf O Hf O O O O O O O Hf O O O Hf Hf Hf O O Hf O Hf Hf O O O Hf Hf Hf O O O O O O Hf Hf Hf O O Hf O O O O O O Hf Be O Be Ag Ag Ag O Ag O O Ag Ag O", "tags": "0001011101010110011000000001011011100000001011011100110001011111101111011222212112112211212122221211222212212112211212122211112221121112111112121111111111111", "positions_angstrom": [[1.98, 3.914, 7.806], [7.871, 2.614, 7.924], [5.545, 5.747, 6.428], [5.453, 8.506, 10.36], [4.013, 0.08, 5.848], [1.502, 1.868, 12.133], [3.591, 2.449, 9.897], [0.856, 4.932, 11.705], [9.98, 6.447, 5.046], [8.371, 2.645, 12.657], [4.756, 4.007, 8.195], [6.059, 1.99, 9.556], [0.583, 4.335, 8.535], [7.239, 9.96, 9.215], [4.975, 9.716, 11.326], [0.914, 9.46, 8.785], [7.845, 2.907, 6.309], [1.601, 3.519, 12.001], [2.899, 1.0, 9.691], [8.814, 4.104, 5.787], [8.344, 1.584, 5.473], [6.611, 7.559, 8.105], [1.002, 4.284, 5.392], [5.262, 9.753, 6.464], [1.362, 9.98, 6.271], [8.335, 0.04, 5.996], [10.143, 5.045, 5.886], [8.442, 4.03, 11.895], [5.351, 8.254, 5.84], [5.645, 5.077, 12.044], [8.517, 1.374, 10.144], [2.798, 0.661, 8.099], [10.116, 7.694, 13.857], [6.989, 0.793, 10.117], [0.137, 1.365, 12.779], [9.176, 7.733, 5.684], [5.084, 4.227, 6.626], [10.095, 8.07, 6.981], [2.203, 3.553, 6.218], [0.196, 9.522, 7.336], [6.27, 3.27, 6.058], [4.989, 9.603, 8.051], [4.096, 4.122, 17.2], [9.394, 0.018, 7.251], [8.356, 3.935, 10.243], [4.964, 3.204, 9.578], [2.123, 1.965, 5.913], [5.449, 7.647, 13.339], [4.711, 9.101, 12.818], [5.324, 4.338, 10.646], [6.756, 10.362, 6.335], [8.835, 9.25, 5.067], [5.412, 6.677, 12.036], [6.237, 0.273, 11.473], [10.26, 2.956, 8.708], [2.582, 0.539, 6.5], [6.294, 7.138, 6.557], [3.733, 10.388, 10.554], [7.734, 7.048, 5.876], [4.726, 4.458, 13.202], [9.822, 4.836, 12.174], [1.181, 7.251, 13.824], [2.092, 8.601, 13.754], [1.453, 6.257, 12.44], [1.538, 1.248, 10.572], [10.331, 5.324, 7.489], [0.312, 5.217, 17.973], [0.856, 5.15, 9.987], [8.755, 2.736, 9.255], [7.225, 4.959, 12.366], [3.7, 4.014, 5.809], [6.098, 8.835, 8.937], [1.86, 0.613, 15.572], [1.743, 7.234, 21.426], [5.241, 0.551, 22.954], [10.493, 0.864, 21.128], [5.24, 3.358, 22.892], [10.448, 2.367, 17.1], [8.744, 1.984, 21.421], [3.004, 10.302, 14.312], [3.227, 0.094, 18.182], [1.741, 0.551, 22.949], [1.781, 1.348, 17.444], [3.279, 7.857, 17.036], [5.244, 8.611, 22.9], [5.244, 7.235, 21.431], [2.97, 5.088, 17.798], [8.885, 1.67, 14.996], [3.494, 9.899, 22.526], [1.727, 7.803, 19.144], [10.495, 9.901, 22.524], [7.461, 7.523, 17.07], [3.492, 0.865, 21.134], [8.743, 5.798, 22.951], [5.238, 5.797, 22.954], [6.997, 8.643, 20.949], [8.988, 0.792, 16.947], [10.493, 6.117, 21.132], [5.041, 0.982, 17.452], [5.259, 7.494, 19.328], [1.741, 5.797, 22.947], [3.492, 6.118, 21.131], [1.739, 3.358, 22.887], [6.992, 6.119, 21.139], [0.349, 10.44, 17.818], [3.486, 3.387, 20.937], [10.49, 4.647, 22.516], [5.386, 1.857, 19.279], [10.492, 8.638, 20.946], [5.561, 4.227, 17.902], [10.349, 3.427, 18.83], [3.489, 4.648, 22.518], [5.242, 1.983, 21.425], [8.791, 2.105, 19.272], [7.048, 1.664, 17.239], [6.994, 9.901, 22.53], [8.4, 4.5, 18.54], [1.742, 1.983, 21.418], [7.026, 8.528, 18.773], [1.746, 8.609, 22.895], [8.742, 3.359, 22.89], [10.488, 3.389, 20.933], [1.763, 6.538, 17.126], [8.98, 6.115, 17.569], [10.34, 8.822, 18.811], [4.704, 0.434, 15.364], [6.991, 3.392, 20.939], [6.993, 0.868, 21.14], [8.744, 8.61, 22.903], [4.589, 6.892, 14.458], [8.684, 9.704, 15.762], [6.991, 4.648, 22.523], [6.952, 3.078, 18.812], [3.672, 8.69, 18.754], [8.795, 7.372, 19.309], [8.748, 0.552, 22.951], [8.537, 7.866, 15.044], [8.504, 9.875, 18.532], [1.499, 2.297, 19.244], [10.382, 7.652, 17.158], [5.55, 9.657, 18.037], [3.502, 8.641, 20.944], [1.564, 6.375, 15.148], [8.744, 7.237, 21.432], [9.359, 1.818, 13.517], [8.738, 5.882, 15.611], [4.39, 5.352, 14.427], [4.743, 2.482, 14.306], [8.735, 3.806, 15.222], [10.206, 10.199, 10.579], [4.311, 4.5, 15.651], [0.879, 7.442, 9.561], [6.925, 8.036, 13.874], [3.594, 2.53, 17.169], [6.881, 0.591, 14.605], [5.364, 6.721, 16.693], [2.781, 1.227, 12.92]]}, "structure_after_r2SCAN": {"cell_angstrom": [10.5, 10.5, 28.0], "elements": "O O O O O Si O Si O O O O Si O Si O Si O Si O O O O Si O Si Si Si O Si O O O Si O Si Si O Si Si O O Si O O Si O Si O O O O O O O Si Si O O O O Si O O O O O O Si O O Si O Hf O O O O Hf Hf O O Hf O O Hf O O Hf O Hf O O O O O Hf O Hf O O O O O O O Hf O O O Hf Hf Hf O O Hf O Hf Hf O O O Hf Hf Hf O O O O O O Hf Hf Hf O O Hf O O O O O O Hf Be O Be Ag Ag Ag O Ag O O Ag Ag O", "tags": "0001011101010110011000000001011011100000001011011100110001011111101111011222212112112211212122221211222212212112211212122211112221121112111112121111111111111", "positions_angstrom": [[1.98, 3.914, 7.806], [7.871, 2.614, 7.924], [5.545, 5.747, 6.428], [5.377, 8.501, 10.34], [4.013, 0.08, 5.848], [1.27, 1.929, 12.028], [3.513, 2.452, 9.892], [0.734, 4.923, 11.6], [9.98, 6.447, 5.046], [8.027, 2.787, 12.495], [4.756, 4.007, 8.195], [5.974, 1.926, 9.479], [0.583, 4.335, 8.535], [7.226, 9.936, 9.261], [4.833, 9.706, 11.276], [0.914, 9.46, 8.785], [7.845, 2.907, 6.309], [1.526, 3.561, 11.973], [2.789, 1.022, 9.677], [8.814, 4.104, 5.787], [8.344, 1.584, 5.473], [6.611, 7.559, 8.105], [1.002, 4.284, 5.392], [5.262, 9.753, 6.464], [1.362, 9.98, 6.271], [8.335, 0.04, 5.996], [10.143, 5.045, 5.886], [8.304, 4.16, 11.761], [5.351, 8.254, 5.84], [5.597, 5.099, 11.976], [8.444, 1.403, 10.148], [2.798, 0.661, 8.099], [9.733, 7.71, 13.546], [6.923, 0.792, 10.119], [-0.173, 1.514, 12.572], [9.176, 7.733, 5.684], [5.084, 4.227, 6.626], [10.095, 8.07, 6.981], [2.203, 3.553, 6.218], [0.196, 9.522, 7.336], [6.27, 3.27, 6.058], [4.989, 9.603, 8.051], [3.436, 3.956, 16.829], [9.394, 0.018, 7.251], [8.321, 4.009, 10.122], [4.906, 3.158, 9.556], [2.123, 1.965, 5.913], [5.09, 7.579, 13.216], [4.412, 9.059, 12.712], [5.283, 4.235, 10.661], [6.756, 10.362, 6.335], [8.835, 9.25, 5.067], [5.016, 6.601, 11.91], [6.104, 0.263, 11.453], [10.26, 2.956, 8.708], [2.582, 0.539, 6.5], [6.294, 7.138, 6.557], [3.588, 10.378, 10.522], [7.734, 7.048, 5.876], [4.952, 4.397, 13.261], [9.738, 4.786, 12.141], [0.793, 7.264, 13.598], [1.738, 8.57, 13.51], [1.226, 6.376, 12.176], [1.386, 1.308, 10.471], [10.331, 5.324, 7.489], [-0.299, 5.11, 17.684], [0.813, 5.114, 9.95], [8.75, 2.744, 9.243], [7.197, 5.267, 12.094], [3.7, 4.014, 5.809], [6.084, 8.824, 8.946], [1.325, 0.479, 15.296], [1.122, 7.078, 21.102], [4.62, 0.395, 22.63], [9.872, 0.709, 20.804], [4.619, 3.202, 22.568], [9.89, 2.268, 16.811], [8.123, 1.828, 21.097], [2.606, 10.253, 14.142], [2.624, -0.049, 17.896], [1.12, 0.396, 22.625], [1.193, 1.214, 17.169], [2.716, 7.712, 16.748], [4.624, 8.456, 22.576], [4.623, 7.08, 21.107], [2.353, 4.924, 17.507], [8.413, 1.578, 14.731], [2.873, 9.744, 22.202], [1.106, 7.645, 18.804], [9.874, 9.746, 22.2], [6.918, 7.44, 16.745], [2.872, 0.71, 20.81], [8.123, 5.643, 22.627], [4.618, 5.642, 22.63], [6.376, 8.488, 20.625], [8.42, 0.722, 16.711], [9.872, 5.962, 20.808], [4.45, 0.846, 17.198], [4.662, 7.328, 19.001], [1.121, 5.642, 22.623], [2.872, 5.963, 20.807], [1.118, 3.203, 22.563], [6.372, 5.963, 20.815], [-0.245, 10.32, 17.549], [2.866, 3.232, 20.613], [9.87, 4.492, 22.192], [4.78, 1.768, 18.973], [9.872, 8.483, 20.622], [4.944, 4.073, 17.469], [9.754, 3.312, 18.531], [2.868, 4.492, 22.194], [4.621, 1.828, 21.101], [8.184, 1.975, 18.918], [6.446, 1.543, 16.938], [6.373, 9.746, 22.206], [7.778, 4.385, 18.24], [1.121, 1.827, 21.094], [6.435, 8.396, 18.46], [1.125, 8.454, 22.571], [8.121, 3.204, 22.566], [9.867, 3.234, 20.609], [1.19, 6.418, 16.865], [8.381, 5.981, 17.264], [9.725, 8.687, 18.496], [4.281, 0.336, 15.15], [6.37, 3.237, 20.615], [6.372, 0.713, 20.816], [8.124, 8.455, 22.579], [4.262, 6.795, 14.337], [8.191, 9.632, 15.529], [6.37, 4.493, 22.199], [6.345, 2.965, 18.481], [3.082, 8.557, 18.457], [8.196, 7.225, 18.988], [8.127, 0.396, 22.627], [8.188, 7.798, 14.818], [7.908, 9.746, 18.258], [0.897, 2.175, 18.944], [9.764, 7.548, 16.796], [4.943, 9.526, 17.782], [2.881, 8.486, 20.62], [1.052, 6.316, 14.876], [8.123, 7.082, 21.108], [8.999, 1.872, 13.32], [8.225, 5.785, 15.29], [4.146, 5.244, 14.286], [4.539, 2.383, 14.12], [8.087, 3.71, 14.993], [10.111, 10.183, 10.575], [3.511, 4.326, 15.264], [1.033, 7.76, 10.166], [6.585, 7.979, 13.645], [2.98, 2.366, 16.855], [6.487, 0.369, 14.245], [4.855, 6.426, 16.626], [2.496, 1.225, 12.814]]}, "run_times": ["melt and quench of 2 cells with the learned potential PET-MAD, 64 runs (157 atoms): 2,013 to 5,368 s each on 4 vCPUs (AMD EPYC, Intel Xeon).", "r²SCAN relaxation, 124 runs (157 atoms): 107 to 749 s each on 16 vCPUs (AMD EPYC, Intel Xeon).", "HSE06 single point, 4 runs (157 atoms): 592 to 692 s each on 16 vCPUs (AMD EPYC)."]}